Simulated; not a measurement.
{"reaction": "V(CF3)4 → V(CF3)3 + CF3", "what": "Loss of CF3 from tetrakis(trifluoromethyl)vanadium as a radical, in the gas", "ligands": {"CF3": "trifluoromethyl"}, "about": "Each species is calculated as one uncharged molecule in vacuum, in its lowest form found, whatever its form in a real solid, liquid or vapour. Molecules are chosen to fill series, and some have never been made.", "series": ["Loss of CF3 from M(CF3)4 as a radical, in the gas", "Loss of X from VX4 as a radical, in the gas"], "method": {"program": "The DFT code, in Gaussian basis sets, with all electrons and scalar relativity (X2C).", "structures": "Shapes, conformers and spins were searched with the learned potential OrbMol-v2. The lowest few of each spin were then relaxed in PBE0-D3(BJ), which also gave the harmonic vibrations. That used x2c-TZVPPall on C and H, and the energies' basis on other atoms.", "energies": "Single points on those structures, each with a search for lower electronic states, in x2c-TZVPPall (quadruple zeta from K on) with added diffuse functions, and with no counterpoise correction. Open shells are unrestricted, and so is a singlet where that lowers it. Each species has the spin that is lowest in ωB97M-V, which is the main method. ωB97M(2) is a double hybrid. Its second-order term can fail badly for a partly filled d shell, above all in the first row.", "thermal_terms": "An ideal gas at 1 bar, of rigid rotors with PBE0-D3(BJ)'s unscaled harmonic vibrations. The entropy of modes under about 100 cm⁻¹ is damped by Grimme's formula. Only one conformer counts, so entropies and free energies of floppy molecules are rough. All the methods share these terms, and the spin–orbit shift.", "charges_and_bond_orders": "Intrinsic charges and spin populations come from the DFT code's own form of intrinsic atomic orbitals, and bond orders are Wiberg–Mayer indices in similar orbitals.", "spin_orbit_coupling": "Only degenerate radicals' first-order lowering is counted, from their PBE0 orbitals, or for a free atom from the DFT code's built-in PBE atom."}, "check_against_measurements": "On 30 measured transition metals' bond enthalpies (nearly all to F, Cl or methyl, and none of them to Zr or Hf), ωB97M-V is off by a mean of 18 kJ/mol (4.8%), and passes the marks that were set beforehand. Its changes between like molecules are 23% off, and 47 of the 49 clear ones have the right sign. The other methods' mean errors are PBE0-D3(BJ) 3.7%, r²SCAN-D4 6.2%, ωB97M(2) 5.3%, CCSD(T) 3.8% on 25. CCSD(T)'s leaves out 1 case with a free Cu atom or opposed spins, withheld by a rule made after this check showed that such values can be far off.", "check_of_the_search": "Of 139 random reactions that were searched again, with 2.5 times the effort and other random starts, 0 of 263 species and 2 of 32 saddles came out over 4 kJ/mol lower. The largest fall in a barrier was 41 kJ/mol (13%). The reaction enthalpies moved by a mean of 0.1 kJ/mol (0.04%). That leaves out 1 whose repeat hadn't ended.", "doubts": ["Some of these results are doubtful; see the notes after them."], "products_less_reactants": {"enthalpy_at_298_K_kJ_per_mol": {"ωB97M-V": 226.1, "PBE0-D3(BJ)": 188.0, "r²SCAN-D4": 241.5, "ωB97M(2)": 254.9}, "agreement": "The 4 values agree on its sign. They span 67 kJ/mol, or 30% of ωB97M-V's.", "no_value": {"CCSD(T)": "A run failed, or lacked memory."}, "its_parts_kJ_per_mol": {"ωB97M-V electronic energy": 230.6, "spin–orbit shift": 0.0, "PBE0-D3(BJ) zero-point energy": -8.5, "heating to 298 K": 3.9}, "PBE0-D3(BJ)_entropy_at_298_K_J_per_mol_K": 236, "ωB97M-V_Gibbs_energy_at_1_bar_kJ_per_mol": {"298 K": 156, "500 K": 111, "700 K": 68}, "D3(BJ)_dispersion's_part_of_PBE0's_value_kJ_per_mol": 14.1}, "the_broken_bond_in_PBE0-D3(BJ)": {"ligand": "CF3", "distances_Å": {"V–C": 2.02}, "bond_order": 0.66, "relaxed_force_constant_N_per_m": 239, "ligand's_intrinsic_charge_e": -0.28, "ligand's_Bader_charge_e": -0.44, "electronic_energy_to_part_the_unrelaxed_fragments_kJ_per_mol": 248, "their_relaxation_afterwards_kJ_per_mol": {"the rest": -18, "the ligand": -37}}, "ceilings_on_the_rate": {"method": "A rough ceiling, as no path was searched: the equilibrium constant, times the rate at which the two products would rejoin if every collision of hard spheres 5 Å across did so, and at most kT/h. A barrier to rejoining, a change of spin or the need to line up makes the real rate lower, perhaps by powers of ten. It's the forward rate alone, in the high-pressure limit, so a small molecule at a reactor's pressure can be far slower, and a surface far faster. The rates aren't checked against measurements, and an error of 10 kJ/mol changes one 8-fold at 300 °C. The methods share their entropies, whose error can be tenfold too, and isn't in the spread.", "200 °C": {"log10_of_the_rate_per_s": {"ωB97M-V": -3.1, "PBE0-D3(BJ)": 1.1, "r²SCAN-D4": -4.8, "ωB97M(2)": -6.3}, "spread_across_methods_in_powers_of_ten": 7.4, "in_ωB97M-V": {"set_by": "the products' parting", "ΔH_kJ_per_mol": 223, "log10_of_the_prefactor_of_exp(−ΔH/RT)_per_s": 21.5}}, "300 °C": {"log10_of_the_rate_per_s": {"ωB97M-V": 1.0, "PBE0-D3(BJ)": 4.5, "r²SCAN-D4": -0.4, "ωB97M(2)": -1.6}, "spread_across_methods_in_powers_of_ten": 6.1, "in_ωB97M-V": {"set_by": "the products' parting", "ΔH_kJ_per_mol": 222, "log10_of_the_prefactor_of_exp(−ΔH/RT)_per_s": 21.2}}, "400 °C": {"log10_of_the_rate_per_s": {"ωB97M-V": 3.9, "PBE0-D3(BJ)": 6.9, "r²SCAN-D4": 2.7, "ωB97M(2)": 1.7}, "spread_across_methods_in_powers_of_ten": 5.2, "in_ωB97M-V": {"set_by": "the products' parting", "ΔH_kJ_per_mol": 220, "log10_of_the_prefactor_of_exp(−ΔH/RT)_per_s": 21.0}}}, "species": [{"species": "V(CF3)4", "name": "tetrakis(trifluoromethyl)vanadium", "formula": "C4F12V", "spin": "doublet", "⟨S²⟩_in_ωB97M-V": 0.77, "starts_relaxed": {"by the learned potential": 16, "by DFT, until clearly higher": 3}, "in_PBE0-D3(BJ)": {"bonds_to_the_centre": [{"ligand": "CF3", "count": 4, "distances_Å": {"V–C": 2.019}, "bond_order": 0.66, "relaxed_force_constant_N_per_m": 239, "ligand's_intrinsic_charge_e": -0.28}], "angles_degrees": {"C–V–C": [94, 118]}, "centre's_charge_e": {"intrinsic": 1.11, "Bader": 1.77}, "centre's_intrinsic_spin_population": 1.19, "dipole_moment_D": 0.01, "highest_filled_level_eV": -8.79, "orbital_gap_eV": 6.15, "zero_point_energy_kJ_per_mol": 142.5, "entropy_at_298_K_J_per_mol_K": 558, "strongest_harmonic_infrared_bands_[cm⁻¹,km/mol]": [[799, 370], [831, 193], [1232, 949], [1249, 587], [1267, 920]], "atoms_Å": "V 0.000 0.000 0.000; F -2.531 1.538 -0.207; C -1.906 0.422 -0.514; F -2.578 -0.195 -1.462; F -1.979 -0.426 0.661; F -0.213 -2.871 0.725; C 0.522 -1.945 0.149; F 1.746 -2.403 0.002; F -0.014 -1.767 -1.188; F 0.959 2.378 -1.496; C 0.798 1.073 -1.513; F 1.916 0.511 -0.777; F 0.915 0.645 -2.752; F 0.077 1.681 1.306; C 0.586 0.449 1.880; F 1.829 0.688 2.237; F -0.130 0.217 2.959"}}, {"species": "V(CF3)3", "name": "tris(trifluoromethyl)vanadium", "formula": "C3F9V", "spin": "triplet", "⟨S²⟩_in_ωB97M-V": 2.041, "spins_tried": ["singlet", "triplet"], "electronic_energies_of_other_low_spins_over_this_one_kJ_per_mol": {"broken-symmetry singlet (a mixture of spins, with ⟨S²⟩ = 1.00 in ωB97M-V)": {"ωB97M-V": 54.7, "PBE0-D3(BJ)": 55.9, "r²SCAN-D4": 62.5, "ωB97M(2)": 52.6}}, "starts_relaxed": {"by the learned potential": 21, "by DFT, until clearly higher": 3}, "in_PBE0-D3(BJ)": {"bonds_to_the_centre": [{"ligand": "CF3", "count": 3, "distances_Å": {"V–C": 2.075}, "bond_order": 0.75, "relaxed_force_constant_N_per_m": 184, "ligand's_intrinsic_charge_e": -0.38}], "angles_degrees": {"C–V–C": [116]}, "centre's_charge_e": {"intrinsic": 1.15, "Bader": 1.58}, "centre's_intrinsic_spin_population": 2.25, "dipole_moment_D": 2.36, "highest_filled_level_eV": -9.05, "orbital_gap_eV": 4.78, "zero_point_energy_kJ_per_mol": 101.8, "entropy_at_298_K_J_per_mol_K": 530, "strongest_harmonic_infrared_bands_[cm⁻¹,km/mol]": [[336, 206], [1095, 461], [1107, 575], [1154, 1160], [1211, 57]], "atoms_Å": "V 0.000 0.000 0.000; F -2.338 -1.621 0.117; C -1.823 -0.577 0.807; F -1.772 -0.944 2.099; F -2.718 0.434 0.715; F 1.797 2.201 -0.123; C 0.754 1.821 0.651; F -0.186 2.789 0.545; F 1.184 1.826 1.924; F 0.820 -2.550 -0.952; C 1.390 -1.512 -0.296; F 1.931 -2.006 0.830; F 2.410 -1.074 -1.069"}}, {"species": "CF3", "name": "trifluoromethyl radical", "formula": "CF3", "smiles": "F[C](F)F", "spin": "doublet", "⟨S²⟩_in_ωB97M-V": 0.752}], "notes_on_the_results": {"doubts": ["Without the double hybrid the functionals' values of the reaction energy still span 53 kJ/mol, and no CCSD(T) decides between them.", "By the learned potential, V(CF3)3 has a rearranged form, with 2 C–F bonds broken, that is about 113 kJ/mol lower. The values are for the intact form."]}, "run_times": ["search over shapes, conformers and spins, with the learned potential OrbMol-v2, 3 runs (4 to 17 atoms): 13 to 93 s each on 4 vCPUs (AMD EPYC).", "PBE0-D3(BJ) relaxations and vibrations, in the DFT code, 2 runs (13 to 17 atoms): 2,674 to 3,281 s each on 8 vCPUs (AMD EPYC).", "single points in four functionals, with PBE0's charges and bond orders, in the DFT code, 3 runs (13 to 17 atoms): 236 to 795 s each on 8 vCPUs (AMD EPYC).", "PBE0-D3(BJ) relaxations and vibrations, in the DFT code (4 atoms): 25 s on 4 vCPUs (AMD EPYC).", "single points in four functionals, with PBE0's charges and bond orders, in the DFT code (4 atoms): 10 s on 4 vCPUs (AMD EPYC).", "CCSD(T), not tried on CPUs once it had given no value on a GPU: 2 s on 4 vCPUs (AMD EPYC).", "CCSD(T) in a triple-zeta basis, and MP2 in a quadruple-zeta one, in the DFT code (13 atoms): 169 s on one H200.", "CCSD(T) in a triple-zeta basis, and MP2 in a quadruple-zeta one, in the DFT code (4 atoms): 17 s on 4 vCPUs (AMD EPYC).", "PBE0-D3(BJ) single points of the two unrelaxed fragments, in the DFT code (13 atoms): 47 s on 8 vCPUs (AMD EPYC)."]}